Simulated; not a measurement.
{"formula": "Na2TlRhO4", "space_group": "P2/m", "property": "orbital make-up of the electronic states", "method": {"name": "r²SCAN, with Löwdin's projections of the states", "program": "our DFT code", "known_error": "In our tests on 61 crystals, our DFT code and VASP agreed within 0.05 eV on a centre and 1 point on a share nine times in ten, but another choice of orbitals often changes a share by 10 to 60% of itself, and typically moves a centre by 0.1 eV, or by 0.3 for an early metal's d and 0.7 for a metal's p."}, "notes": ["Our DFT code projects the states on free atoms' orbitals, made orthogonal by Löwdin's method, and our own script averages over energy, so counts and shares are approximate.", "A shell's centre is the mean energy of the middle 80% of its filled states, over all its element's atoms, and its marks are the means around their 10% and 90% points. Its count includes its share of the bonds, so a formally empty shell has one too.", "What a shell has below the lowest energy that is counted, as in the 2s bands of N, O and F, is left out, so its count can be short.", "Energies are from the valence-band top, and states are counted down to −12 eV, or −17 for Tl 6s. A shell may have gaps between its marks, so its centre is a mean and needn't be a level. Weight in a distant band can pull a mark far out, and the centre too.", "The shares of the highest filled and the lowest empty state are means over any states that are degenerate with them. Those within 0.3 eV can differ, since a flatter band nearby can outweigh that state.", "The rest of the states lies in shells that aren't named, such as most elements' outer s, or in no orbital, as between the atoms. At the lowest empty state it is so large that the named shells are a poor description. Most metals' empty p shells aren't projected on, so their neighbours' counts and shares take in part of that weight.", "These states are calculated without spin–orbit coupling, which would split Tl 6p."], "caution": "The crystal's structure or ground state is in some doubt; see the notes after the results.", "values": {"filled_shells": {"Tl 6s": {"electrons_per_atom": 0.9, "centre_eV": -6.04, "lower_mark_eV": -7.0, "upper_mark_eV": -1.3}, "Tl 6p": {"electrons_per_atom": 0.7, "centre_eV": -4.39, "lower_mark_eV": -6.0, "upper_mark_eV": -2.0}, "Rh 4d": {"electrons_per_atom": 7.3, "centre_eV": -2.21, "lower_mark_eV": -5.4, "upper_mark_eV": -0.4}, "O 2p": {"electrons_per_atom": 5.0, "centre_eV": -3.52, "lower_mark_eV": -5.8, "upper_mark_eV": -1.3}}, "shares_within_0.3_eV_of_the_valence_band_top_percent": {"Rh 4d": 63, "O 2p": 33, "Tl 6p": 1, "Tl 6s": 1, "the rest": 2}, "shares_within_0.3_eV_of_the_conduction_band_bottom_percent": {"O 2p": 35, "Tl 6s": 15, "Rh 4d": 13, "the rest": 37}, "shares_of_the_highest_filled_state_percent": {"Rh 4d": 66, "O 2p": 31, "Tl 6p": 2, "the rest": 1}, "shares_of_the_lowest_empty_state_percent": {"O 2p": 30, "Rh 4d": 17, "Tl 6s": 12, "the rest": 41}}, "structure": {"cell": {"a": 5.619, "b": 3.229, "c": 5.681, "beta": 109.8}, "sites": [["Na", "1a", 0, 0, 0], ["Na", "1f", 0, 0.5, 0.5], ["Tl", "1e", 0.5, 0.5, 0], ["Rh", "1g", 0.5, 0, 0.5], ["O", "2m", 0.2818, 0, 0.7305], ["O", "2n", 0.2963, 0.5, 0.2902]], "relaxed_in": "r²SCAN", "starting_structure": "a calculated one from the Alexandria database"}, "ground_state": {"method": "r²SCAN", "program": "our DFT code", "energy_above_hull_meV_per_atom": 27, "magnetic_order": "none"}, "notes_on_the_results": {"notes": ["The remaining notes are on the crystal's structure and ground state.", "In our tests on compounds of Rh, Ir, Pd, Pt or Au with oxygen or a halogen, so narrow a gap in r²SCAN was typically 45 to 65% narrower than HSE06's, which may itself be too wide."]}, "run_times": {"this_property": ["Our DFT code, r²SCAN single point with density of states (8 atoms, 200 k-points, 2,057-point k-mesh for the density of states): 10 s on 16 vCPUs (Intel Xeon)."]}}